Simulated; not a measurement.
{"property": "hyperfine couplings of a paramagnetic defect, as ESR and ENDOR would see them", "host": "4H-SiC", "formula": "SiC", "defect": "As on a site of Si next to a vacancy of Si", "symbol": "As_Si–v_Si", "charge": -2, "spin_S": "1/2", "lies_on": "the quasi-cubic site of Si and the quasi-cubic site of Si", "method": "Every coupling is calculated by DFT, and not measured, in the plane-wave PAW program VASP 6.6.1 (a patched build), with the tensors as in Szász, Hornos, Marsman and Gali (Phys. Rev. B 88, 075202). Each is under its method's name: the screened hybrid HSE06; DD-PBE0, an unscreened hybrid with a share of 1/ε∞ = 0.151 of exact exchange (with ε∞ from r²SCAN in our DFT code); the meta-GGA r²SCAN; or the GGA PBEsol. With less exact exchange a trapped carrier tends to spread further. The cell has 160 sites, on r²SCAN's lattice from our DFT code, with the Γ point alone, a cutoff of 400 eV and the PAW files As_GW, C and Si_GW. The starting structure and the spin came from an earlier search over sites, shapes and spins, in r²SCAN and HSE06 in our DFT code. HSE06 relaxed it at that spin, aiming at forces under 0.05 eV/Å. Each method was then made self-consistent at that one structure and spin, from HSE06's orbitals. To show the one k-point's error, which is probably smaller in the hybrids, PBEsol was also run on a 2×2×2 Monkhorst–Pack mesh. The contact term includes VASP's perturbative term for the core's polarisation at C, which VASP finds with a GGA's potential in every method. It leaves out the frozen core's polarisation at As and Si. The calculation is scalar-relativistic, with no spin–orbit coupling, and so has no g shift and no orbital term. It has no vibrations either. Nuclear spins, moments and abundances are from EasySpin's table, after Stone (IAEA INDC(NDS)-0658 and 0650).", "lab_check": "For nuclei other than transition-metal guests' own, the method passed its check against 73 measured couplings of 45 centres: HSE06's median error in a coupling's size was 7%, with 65 within 30%. DD-PBE0's was 7%, r²SCAN's 10% and PBEsol's 19%. HSE06's median error in 16 measured quadrupole couplings' sizes was 8%, and 58 of 71 centres had the point group of their source's model. Signs weren't checked, and many of the measured values were read from abstracts or from others' tables. Another 8 measured centres have no finished calculation.", "known_error": "In tests in HSE06 on a few centres, the largest coupling of the atom with the most spin changed by up to 7% in a cell twice as large (5 centres, in SiC, AlN, Si₃N₄ and HfO₂), by up to 3% with a higher cutoff and finer grids (9 centres), and by under 1% when relaxed further (10). In the first two of those tests, weaker couplings changed by up to 11% and 6%. All of those were at the Γ point. For five more centres in smaller cells of InGaZnO₄, In₂O₃ and ZnO, three of them at a mean-value point, the higher cutoff and finer grids changed none by over 4%. In narrower gaps the spin reaches further, and the errors are larger: for Se⁺ in Si, in PBEsol, 512 sites on a mesh changed the nearest Si's coupling by about 20%, and a weaker one by over a factor of two. Each PAW file was tested on a few small radicals or free ions, against all-electron X2C in PySCF in the same functional, with the coupling's operator by our own code. Each isotope below has VASP's error in a for the worst test with s-like spin, and for the worst with pure p or d spin, whose a comes from polarisation alone, where there was such a test. Those errors are percentages of the all-electron HSE06 value, and a positive one lies on the side away from zero. With p or d spin, much of r²SCAN's and PBEsol's difference from HSE06 in a is this error in the core's treatment, so b and the atoms' spins compare the functionals more fairly. The field gradients weren't tested in that way. Quadrupole couplings of B, Zn, Ga, Ge and In may be somewhat off. Searching 61 defects again, with three times the random moves, found a lower state at 7 of their 183 stable charges (4%).", "definitions": "Couplings are for H = S·A·I, with the state's whole spin S, and include the sign of the isotope's magnetic moment. The isotropic part a is the contact term. The axial part b is half of the dipolar principal value of largest size, so an axial tensor has a + 2b along its axis and a − b across it. At g = 2, 28.0 MHz splits a line by 1 mT. Vzz is the electric field gradient's principal value of largest size, and η is |Vxx − Vyy|/|Vzz|. In the methods other than HSE06, b and Vzz are from the principal values whose axes lie nearest to HSE06's. An atom's spin is the net spin, in electrons, of all the space that is nearer to it than to any other atom, so a vacancy's is shared among its neighbours. The parts by angular momentum are those within its PAW sphere, which misses much of a diffuse orbital and can take in some of a neighbour's. Places are in Å from the defect's middle. They and the axes are in the Cartesian frame of the primitive cell below. A small v is a vacancy.", "structure_in_HSE06": {"in_words": "One As lies on a 4-fold site of Si, with 4 C at 1.81 to 1.96 Å. A 4-fold site of Si is empty, 3.01 Å from the As.", "atoms_as_element_x_y_z_spin": ["As 0.77 1.30 -0.01 0.00", "C 0.94 -0.37 -0.70 0.01", "C -0.79 2.26 -0.63 0.00", "C 0.77 1.36 1.93 0.00", "C 2.34 2.30 -0.61 0.00", "C -0.76 -1.31 2.06 0.02", "C -2.46 -0.34 -0.69 0.09", "C -0.77 -3.27 -0.69 0.68"]}, "spin_on_all_atoms_by_element": {"HSE06": {"As": 0.0, "C": 0.96, "Si": 0.04}, "DD-PBE0": {"As": 0.0, "C": 0.95, "Si": 0.05}, "r²SCAN": {"As": 0.0, "C": 0.97, "Si": 0.03}, "PBEsol": {"As": 0.0, "C": 0.93, "Si": 0.07}, "PBEsol on the mesh": {"As": 0.0, "C": 0.92, "Si": 0.08}}, "isotopes": {"⁷⁵As": {"I": "3/2", "γ/2π_MHz/T": 7.315, "Q_barn": 0.314, "natural_abundance_percent": 100.0, "tests_on_radicals": {"with s-like spin": {"all_electron_a_in_HSE06_MHz": 1127, "VASP's_error_percent": {"HSE06": 2, "r²SCAN": -3, "PBEsol": 3}}, "with pure p spin": {"all_electron_a_in_HSE06_MHz": -25.0, "VASP's_error_percent": {"HSE06": 43, "r²SCAN": 218, "PBEsol": -30}}, "VASP's_error_in_b_in_HSE06_percent": 1}}, "¹³C": {"I": "1/2", "γ/2π_MHz/T": 10.708, "natural_abundance_percent": 1.07, "tests_on_radicals": {"with s-like spin": {"all_electron_a_in_HSE06_MHz": 288, "VASP's_error_percent": {"HSE06": 1, "r²SCAN": 9, "PBEsol": 5}}, "with pure p spin": {"all_electron_a_in_HSE06_MHz": 83.2, "VASP's_error_percent": {"HSE06": 5, "r²SCAN": 40, "PBEsol": 19}}, "VASP's_error_in_b_in_HSE06_percent": 3}}, "²⁹Si": {"I": "1/2", "γ/2π_MHz/T": -8.465, "natural_abundance_percent": 4.6832, "tests_on_radicals": {"with s-like spin": {"all_electron_a_in_HSE06_MHz": -416, "VASP's_error_percent": {"HSE06": 1, "r²SCAN": -5, "PBEsol": 2}}, "with pure p spin": {"all_electron_a_in_HSE06_MHz": -145, "VASP's_error_percent": {"HSE06": 3, "r²SCAN": -15, "PBEsol": 8}}, "VASP's_error_in_b_in_HSE06_percent": -1}}}, "about_the_shells": "No symmetry was imposed on the runs. The approximate point group has those of the crystal's operations that keep the nearby atoms within 0.07 Å (0.2 Å in a flexible network, if its bonds match), and the main spins and their couplings within 15%, in HSE06 or on a mesh if one was run. Spins and tensors are averaged over it, since the supercell and its k-point often have less symmetry than the defect. Where they split like nuclei by more than that, the group found is too low. A shell is the nuclei of one element that lie about as far from the defect's middle and whose principal values match within about 5% of the largest, by symmetry or by chance. Its values are their mean, and its place, neighbours and axis are those of one of them. Only the defect's own atoms, those with the most spin and the most strongly coupled are given, and none that lies nearly as close to the defect's image in the next cell. The values are for one frozen structure, whose spin can be gathered on fewer atoms than ESR finds. A real centre that hops or tunnels between like distortions shows their average, and one on another of the host's sites may differ.", "approximate_point_group": "C1", "shells": [{"nucleus": "⁷⁵As", "count": 1, "role": "the defect's own", "place_Å": "0.77 1.30 -0.01", "from_the_nearest_atom_with_the_most_spin_Å": 4.87, "neighbours": "4 C at 1.81 to 1.96 Å", "spin_on_each_atom": {"HSE06": 0.002, "DD-PBE0": 0.002, "r²SCAN": 0.002, "PBEsol": 0.002, "PBEsol on the mesh": 0.003}, "spin_in_its_sphere_in_HSE06": {"d": 0.001}, "isotropic_a_MHz": {"HSE06": 3.06, "DD-PBE0": 3.28, "r²SCAN": 3.24, "PBEsol": 4.62, "PBEsol on the mesh": 4.95}, "axial_b_MHz": {"HSE06": 0.72, "DD-PBE0": 0.73, "r²SCAN": 0.78, "PBEsol": 0.73, "PBEsol on the mesh": 0.66}, "principal_values_in_HSE06_MHz": [4.5, 2.47, 2.19], "axis_of_b_in_HSE06": "-0.45 0.64 0.62", "quadrupole_coupling_eQVzz/h_MHz": {"HSE06": -88.3, "DD-PBE0": -85.1, "r²SCAN": -83.0, "PBEsol": -79.1, "PBEsol on the mesh": -76.7}, "η_in_HSE06": 0.09}, {"nucleus": "¹³C", "count": 1, "role": "the one with the most spin in HSE06", "place_Å": "-0.77 -3.27 -0.69", "neighbours": "3 Si at 1.83 to 1.84 Å", "spin_on_each_atom": {"HSE06": 0.677, "DD-PBE0": 0.63, "r²SCAN": 0.65, "PBEsol": 0.519, "PBEsol on the mesh": 0.524}, "spin_in_its_sphere_in_HSE06": {"s": 0.027, "p": 0.335}, "isotropic_a_MHz": {"HSE06": 115, "DD-PBE0": 101, "r²SCAN": 153, "PBEsol": 74.7, "PBEsol on the mesh": 77.7}, "core's_part_of_a_in_HSE06_MHz": -67.5, "axial_b_MHz": {"HSE06": 58.9, "DD-PBE0": 55.5, "r²SCAN": 58.4, "PBEsol": 45.3, "PBEsol on the mesh": 45.4}, "principal_values_in_HSE06_MHz": [232, 55.8, 55.6], "axis_of_b_in_HSE06": "-0.03 0.95 0.31"}, {"nucleus": "¹³C", "count": 1, "place_Å": "-2.46 -0.34 -0.69", "from_the_nearest_atom_with_the_most_spin_Å": 3.38, "neighbours": "3 Si at 1.78 Å", "spin_on_each_atom": {"HSE06": 0.095, "DD-PBE0": 0.125, "r²SCAN": 0.12, "PBEsol": 0.188, "PBEsol on the mesh": 0.143}, "spin_in_its_sphere_in_HSE06": {"s": 0.004, "p": 0.051}, "isotropic_a_MHz": {"r²SCAN": 28.5, "PBEsol": 28.5, "PBEsol on the mesh": 22.6}, "core's_part_of_a_in_HSE06_MHz": -10.3, "axial_b_MHz": {"PBEsol": 16.7, "PBEsol on the mesh": 12.5}, "principal_values_in_HSE06_MHz": [38.1, 10.6, 10.5], "axis_of_b_in_HSE06": "0.71 -0.66 0.23"}, {"nucleus": "²⁹Si", "count": 1, "place_Å": "0.78 -3.93 0.02", "from_the_nearest_atom_with_the_most_spin_Å": 1.83, "neighbours": "4 C at 1.83 to 1.90 Å", "spin_on_each_atom": {"HSE06": 0.006, "DD-PBE0": 0.007, "r²SCAN": 0.003, "PBEsol": 0.01, "PBEsol on the mesh": 0.01}, "spin_in_its_sphere_in_HSE06": {"s": -0.004, "p": -0.008, "d": 0.011}, "isotropic_a_MHz": {"HSE06": 34.0, "DD-PBE0": 30.0, "r²SCAN": 32.7, "PBEsol": 22.6, "PBEsol on the mesh": 20.6}, "axial_b_MHz": {"HSE06": 0.84, "DD-PBE0": 0.7, "r²SCAN": 0.74, "PBEsol": 0.35, "PBEsol on the mesh": 0.38}, "principal_values_in_HSE06_MHz": [35.7, 33.4, 33.0], "axis_of_b_in_HSE06": "-0.23 0.96 0.17"}, {"nucleus": "²⁹Si", "count": 1, "place_Å": "-0.77 -3.06 -2.52", "from_the_nearest_atom_with_the_most_spin_Å": 1.84, "neighbours": "4 C at 1.84 to 1.90 Å", "spin_on_each_atom": {"HSE06": 0.014, "DD-PBE0": 0.014, "r²SCAN": 0.01, "PBEsol": 0.016, "PBEsol on the mesh": 0.016}, "spin_in_its_sphere_in_HSE06": {"s": -0.003, "p": -0.008, "d": 0.013}, "isotropic_a_MHz": {"HSE06": 31.4, "DD-PBE0": 27.6, "r²SCAN": 30.1, "PBEsol": 20.2, "PBEsol on the mesh": 20.3}, "axial_b_MHz": {"HSE06": 1.08, "DD-PBE0": 0.92, "r²SCAN": 1.06, "PBEsol": 0.65, "PBEsol on the mesh": 0.73}, "principal_values_in_HSE06_MHz": [33.6, 31.3, 29.5]}, {"nucleus": "²⁹Si", "count": 1, "place_Å": "-2.32 -3.95 0.01", "from_the_nearest_atom_with_the_most_spin_Å": 1.83, "neighbours": "4 C at 1.83 to 1.91 Å", "spin_on_each_atom": {"HSE06": 0.006, "DD-PBE0": 0.007, "r²SCAN": 0.003, "PBEsol": 0.009, "PBEsol on the mesh": 0.009}, "spin_in_its_sphere_in_HSE06": {"s": -0.004, "p": -0.008, "d": 0.01}, "isotropic_a_MHz": {"HSE06": 31.9, "DD-PBE0": 27.9, "r²SCAN": 30.4, "PBEsol": 21.0, "PBEsol on the mesh": 21.3}, "axial_b_MHz": {"HSE06": 0.7, "DD-PBE0": 0.55, "r²SCAN": 0.59, "PBEsol": 0.31, "PBEsol on the mesh": 0.33}, "principal_values_in_HSE06_MHz": [33.3, 31.2, 31.1], "axis_of_b_in_HSE06": "0.49 0.87 -0.01"}, {"nucleus": "¹³C", "count": 1, "place_Å": "0.78 -5.73 -0.61", "from_the_nearest_atom_with_the_most_spin_Å": 2.91, "neighbours": "4 Si at 1.88 to 1.90 Å", "spin_on_each_atom": {"HSE06": 0.047, "DD-PBE0": 0.049, "r²SCAN": 0.049, "PBEsol": 0.052, "PBEsol on the mesh": 0.043}, "spin_in_its_sphere_in_HSE06": {"s": 0.003, "p": 0.028}, "isotropic_a_MHz": {"r²SCAN": 19.4, "PBEsol": 11.7, "PBEsol on the mesh": 16.3}, "core's_part_of_a_in_HSE06_MHz": -5.72, "axial_b_MHz": {"HSE06": 5.49, "DD-PBE0": 5.71, "r²SCAN": 5.83, "PBEsol": 5.94, "PBEsol on the mesh": 4.63}, "principal_values_in_HSE06_MHz": [27.6, 11.2, 11.1], "axis_of_b_in_HSE06": "-0.36 0.93 0.04"}, {"nucleus": "¹³C", "count": 1, "place_Å": "-2.31 -5.75 -0.61", "from_the_nearest_atom_with_the_most_spin_Å": 2.92, "neighbours": "4 Si at 1.87 to 1.91 Å", "spin_on_each_atom": {"HSE06": 0.032, "DD-PBE0": 0.032, "r²SCAN": 0.032, "PBEsol": 0.03, "PBEsol on the mesh": 0.032}, "spin_in_its_sphere_in_HSE06": {"s": 0.003, "p": 0.017}, "isotropic_a_MHz": {"HSE06": 17.5, "DD-PBE0": 16.0, "r²SCAN": 18.5, "PBEsol": 13.7, "PBEsol on the mesh": 16.0}, "core's_part_of_a_in_HSE06_MHz": -3.25, "axial_b_MHz": {"HSE06": 3.48, "DD-PBE0": 3.39, "r²SCAN": 3.55, "PBEsol": 3.1, "PBEsol on the mesh": 3.3}, "principal_values_in_HSE06_MHz": [24.4, 14.1, 13.9], "axis_of_b_in_HSE06": "0.32 0.94 0.10"}], "agreement_between_methods": {"about": "Each is against HSE06. The overlap is 1 − Σ|s − s′|/Σ(|s| + |s′|) over all atoms, and is 1 where their spins are the same. The counts and the mean are over the shells above that have a principal value of 5 MHz or more in HSE06, and the mean is of the changes' sizes, in the principal value whose axis lies nearest to that of HSE06's largest.", "DD-PBE0": {"overlap_of_the_atoms'_spins": 0.95, "shells_with_the_same_sign_of_a": "7 of 7", "same_strongest_shell": true, "mean_change_in_the_largest_principal_value_percent": 11}, "r²SCAN": {"overlap_of_the_atoms'_spins": 0.96, "shells_with_the_same_sign_of_a": "7 of 7", "same_strongest_shell": true, "mean_change_in_the_largest_principal_value_percent": 12}, "PBEsol": {"overlap_of_the_atoms'_spins": 0.83, "shells_with_the_same_sign_of_a": "7 of 7", "same_strongest_shell": true, "mean_change_in_the_largest_principal_value_percent": 33}}, "host_crystal": {"space_group": "P6_3mc", "primitive_cell_Å": ["3.0779 0.0000 0.0000", "-1.5390 2.6655 0.0000", "0.0000 0.0000 10.0772"], "supercell_matrix": [[0, 4, 0], [2, -1, -1], [-5, -2, 0]], "nearest_image_Å": 12.3}, "run_times": ["a rough start in PBEsol or PBEsol+U, an HSE06 relaxation, and the couplings in HSE06 and then in the three other methods, and in PBEsol on a mesh, in VASP (159 atoms): 3,870 s on 16 vCPUs (AMD EPYC)."]}